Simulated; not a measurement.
{"series": "On fluorinated α-Al₂O₃(0001), with 10.2 F per nm², SiL₄ hands one L to one Al atom, and leaves with one of the surface's halogen atoms", "what_changes": "the ligand L", "about": "These values are gathered from the members' own records, and the series may have further members that aren't given here. A pair of members is compared in the methods that have both. The methods disagree on it if two put it in opposite orders, each by more than any stated margin, and it's otherwise too close to tell if one is within that margin. Signs are counted likewise. A percentage is null where the mean size is within the margin. Agreement between methods doesn't show that they're right.", "quantities": [{"quantity": "the barrier from the lowest earlier minimum on the surface to the saddle, in eV", "methods_and_checks": ["A model of a step in thermal atomic layer etching. Materials and reagents are varied systematically, so this pair needn't be a known or workable etch. A star marks what is bound to the surface. Each gas is the one written molecule, though some would condense or form dimers, as those of Al and Ga do strongly. Plane-wave PAW DFT on slabs in the DFT code, with no zero-point terms. A learned potential proposed the structures, r²SCAN+rVV10 converged them, and any other method is a single point on those. This sort missed our check against the temperatures at which chlorosilanes begin to exchange Cl for F on fluoride powders, which tests only an order. Over 14 cases, the path's highest point over the free reagent in r²SCAN+rVV10 put 16 of 22 like pairs (73%) in the measured order, where the mark was 75% and chance gives 50%. No other reagent or sort of surface was tested. Si(CH₃)₄, which doesn't react, lay above SiCl₄ on 5 of the 5 fluorides that have both values, where the mark was 5 of 6. No single step's measured barrier was found. RPBE has no dispersion term, so can put a state that dispersion binds, as it does a large adsorbed molecule, far too high. The methods' agreement is therefore also counted without it. A search with twice the effort and another seed led DFT to a highest saddle or a product over 0.1 eV lower in 8 of 28 repeated cases (by up to 1.19 eV), and to another sort of outcome in 3. On bare oxides alone, it found a lower one in 4 of 7. "], "members": [{"member": "Br", "note": "F* + SiBr₄ → Br* + SiFBr₃. Si goes to a terminal F of the same Al atom. It's on the prepared surface, which can rebuild to a lower form. Its own record lists a doubt.", "r²SCAN+rVV10": 0.55, "HSE06-D3(BJ)": 0.54, "rev-vdW-DF2": 0.55, "RPBE": 0.75, "ωB97M-V": 0.57}, {"member": "CH₃", "note": "F* + Si(CH₃)₄ → CH₃* + SiF(CH₃)₃. Si goes to a terminal F of the same Al atom. No path was converged up to one of its minima, so a higher saddle may lie there. It's on the prepared surface, which can rebuild to a lower form. Its own record lists a doubt.", "r²SCAN+rVV10": 1.03, "HSE06-D3(BJ)": 1.04, "rev-vdW-DF2": 1.0, "RPBE": 1.35, "ωB97M-V": 1.0}, {"member": "Cl", "note": "F* + SiCl₄ → Cl* + SiFCl₃. Si goes to a terminal F of the same Al atom. It's on the prepared surface, which can rebuild to a lower form. Its own record lists a doubt.", "r²SCAN+rVV10": 0.49, "HSE06-D3(BJ)": 0.49, "rev-vdW-DF2": 0.47, "RPBE": 0.69, "ωB97M-V": 0.51}], "agreement": {"margin": 0.03, "all methods but RPBE": {"on_each_member's_sign": {"agree": 3, "disagree": 0}, "on_each_pair's_order": {"agree": 3, "disagree": 0}}, "all methods": {"on_each_member's_sign": {"agree": 3, "disagree": 0}, "on_each_pair's_order": {"agree": 3, "disagree": 0}}, "HSE06-D3(BJ) against r²SCAN+rVV10": {"on_each_member's_sign": {"agree": 3, "disagree": 0}, "on_each_pair's_order": {"agree": 3, "disagree": 0}, "mean_difference": 0.0, "mean_absolute_difference_as_percent_of_the_mean_size": 1.0, "mean_absolute_difference_in_changes_between_members_as_percent_of_their_mean_size": 3.7}, "rev-vdW-DF2 against r²SCAN+rVV10": {"on_each_member's_sign": {"agree": 3, "disagree": 0}, "on_each_pair's_order": {"agree": 3, "disagree": 0}, "mean_difference": -0.0167, "mean_absolute_difference_as_percent_of_the_mean_size": 2.4, "mean_absolute_difference_in_changes_between_members_as_percent_of_their_mean_size": 5.6}, "ωB97M-V against r²SCAN+rVV10": {"on_each_member's_sign": {"agree": 3, "disagree": 0}, "on_each_pair's_order": {"agree": 3, "disagree": 0}, "mean_difference": 0.00333, "mean_absolute_difference_as_percent_of_the_mean_size": 3.4, "mean_absolute_difference_in_changes_between_members_as_percent_of_their_mean_size": 9.3}, "RPBE against r²SCAN+rVV10": {"on_each_member's_sign": {"agree": 3, "disagree": 0}, "on_each_pair's_order": {"agree": 3, "disagree": 0}, "mean_difference": 0.24, "mean_absolute_difference_as_percent_of_the_mean_size": 34.8, "mean_absolute_difference_in_changes_between_members_as_percent_of_their_mean_size": 22.2}}}, {"quantity": "the largest rise on the whole way from the reactants to the products, any desorption included, in eV", "methods_and_checks": ["A model of a step in thermal atomic layer etching. Materials and reagents are varied systematically, so this pair needn't be a known or workable etch. A star marks what is bound to the surface. Each gas is the one written molecule, though some would condense or form dimers, as those of Al and Ga do strongly. Plane-wave PAW DFT on slabs in the DFT code, with no zero-point terms. A learned potential proposed the structures, r²SCAN+rVV10 converged them, and any other method is a single point on those. This sort missed our check against the temperatures at which chlorosilanes begin to exchange Cl for F on fluoride powders, which tests only an order. Over 14 cases, the path's highest point over the free reagent in r²SCAN+rVV10 put 16 of 22 like pairs (73%) in the measured order, where the mark was 75% and chance gives 50%. No other reagent or sort of surface was tested. Si(CH₃)₄, which doesn't react, lay above SiCl₄ on 5 of the 5 fluorides that have both values, where the mark was 5 of 6. No single step's measured barrier was found. RPBE has no dispersion term, so can put a state that dispersion binds, as it does a large adsorbed molecule, far too high. The methods' agreement is therefore also counted without it. A search with twice the effort and another seed led DFT to a highest saddle or a product over 0.1 eV lower in 8 of 28 repeated cases (by up to 1.19 eV), and to another sort of outcome in 3. On bare oxides alone, it found a lower one in 4 of 7. "], "members": [{"member": "Br", "note": "F* + SiBr₄ → Br* + SiFBr₃. Si goes to a terminal F of the same Al atom. It's on the prepared surface, which can rebuild to a lower form. Its own record lists a doubt.", "r²SCAN+rVV10": 0.55, "HSE06-D3(BJ)": 0.61, "rev-vdW-DF2": 0.55, "RPBE": 1.35, "ωB97M-V": 0.57}, {"member": "CH₃", "note": "F* + Si(CH₃)₄ → CH₃* + SiF(CH₃)₃. Si goes to a terminal F of the same Al atom. No path was converged up to one of its minima, so a higher saddle may lie there. It's on the prepared surface, which can rebuild to a lower form. Its own record lists a doubt.", "r²SCAN+rVV10": 1.03, "HSE06-D3(BJ)": 1.04, "rev-vdW-DF2": 1.0, "RPBE": 1.75, "ωB97M-V": 1.0}, {"member": "Cl", "note": "F* + SiCl₄ → Cl* + SiFCl₃. Si goes to a terminal F of the same Al atom. It's on the prepared surface, which can rebuild to a lower form. Its own record lists a doubt.", "r²SCAN+rVV10": 0.53, "HSE06-D3(BJ)": 0.54, "rev-vdW-DF2": 0.47, "RPBE": 1.15, "ωB97M-V": 0.54}], "agreement": {"margin": 0.03, "all methods but RPBE": {"on_each_member's_sign": {"agree": 3, "disagree": 0}, "on_each_pair's_order": {"agree": 2, "disagree": 0, "too_close_to_tell": 1}}, "all methods": {"on_each_member's_sign": {"agree": 3, "disagree": 0}, "on_each_pair's_order": {"agree": 2, "disagree": 0, "too_close_to_tell": 1}}, "HSE06-D3(BJ) against r²SCAN+rVV10": {"on_each_member's_sign": {"agree": 3, "disagree": 0}, "on_each_pair's_order": {"agree": 2, "disagree": 0, "too_close_to_tell": 1}, "mean_difference": 0.0267, "mean_absolute_difference_as_percent_of_the_mean_size": 3.8, "mean_absolute_difference_in_changes_between_members_as_percent_of_their_mean_size": 10.0}, "rev-vdW-DF2 against r²SCAN+rVV10": {"on_each_member's_sign": {"agree": 3, "disagree": 0}, "on_each_pair's_order": {"agree": 2, "disagree": 0, "too_close_to_tell": 1}, "mean_difference": -0.03, "mean_absolute_difference_as_percent_of_the_mean_size": 4.3, "mean_absolute_difference_in_changes_between_members_as_percent_of_their_mean_size": 12.0}, "ωB97M-V against r²SCAN+rVV10": {"on_each_member's_sign": {"agree": 3, "disagree": 0}, "on_each_pair's_order": {"agree": 2, "disagree": 0, "too_close_to_tell": 1}, "mean_difference": 0.0, "mean_absolute_difference_as_percent_of_the_mean_size": 2.8, "mean_absolute_difference_in_changes_between_members_as_percent_of_their_mean_size": 10.0}, "RPBE against r²SCAN+rVV10": {"on_each_member's_sign": {"agree": 3, "disagree": 0}, "on_each_pair's_order": {"agree": 2, "disagree": 0, "too_close_to_tell": 1}, "mean_difference": 0.713, "mean_absolute_difference_as_percent_of_the_mean_size": 101.4, "mean_absolute_difference_in_changes_between_members_as_percent_of_their_mean_size": 36.0}}}, {"quantity": "the saddle's energy from the gas, in eV", "methods_and_checks": ["A model of a step in thermal atomic layer etching. Materials and reagents are varied systematically, so this pair needn't be a known or workable etch. A star marks what is bound to the surface. Each gas is the one written molecule, though some would condense or form dimers, as those of Al and Ga do strongly. Plane-wave PAW DFT on slabs in the DFT code, with no zero-point terms. A learned potential proposed the structures, r²SCAN+rVV10 converged them, and any other method is a single point on those. This sort missed our check against the temperatures at which chlorosilanes begin to exchange Cl for F on fluoride powders, which tests only an order. Over 14 cases, the path's highest point over the free reagent in r²SCAN+rVV10 put 16 of 22 like pairs (73%) in the measured order, where the mark was 75% and chance gives 50%. No other reagent or sort of surface was tested. Si(CH₃)₄, which doesn't react, lay above SiCl₄ on 5 of the 5 fluorides that have both values, where the mark was 5 of 6. No single step's measured barrier was found. RPBE has no dispersion term, so can put a state that dispersion binds, as it does a large adsorbed molecule, far too high. The methods' agreement is therefore also counted without it. A search with twice the effort and another seed led DFT to a highest saddle or a product over 0.1 eV lower in 8 of 28 repeated cases (by up to 1.19 eV), and to another sort of outcome in 3. On bare oxides alone, it found a lower one in 4 of 7. "], "members": [{"member": "Br", "note": "F* + SiBr₄ → Br* + SiFBr₃. Si goes to a terminal F of the same Al atom. It's on the prepared surface, which can rebuild to a lower form. Its own record lists a doubt.", "r²SCAN+rVV10": 0.14, "HSE06-D3(BJ)": 0.05, "rev-vdW-DF2": 0.29, "RPBE": 1.35, "ωB97M-V": 0.14}, {"member": "CH₃", "note": "F* + Si(CH₃)₄ → CH₃* + SiF(CH₃)₃. Si goes to a terminal F of the same Al atom. No path was converged up to one of its minima, so a higher saddle may lie there. It's on the prepared surface, which can rebuild to a lower form. Its own record lists a doubt.", "r²SCAN+rVV10": 0.68, "HSE06-D3(BJ)": 0.69, "rev-vdW-DF2": 0.78, "RPBE": 1.75, "ωB97M-V": 0.64}, {"member": "Cl", "note": "F* + SiCl₄ → Cl* + SiFCl₃. Si goes to a terminal F of the same Al atom. It's on the prepared surface, which can rebuild to a lower form. Its own record lists a doubt.", "r²SCAN+rVV10": 0.1, "HSE06-D3(BJ)": 0.08, "rev-vdW-DF2": 0.23, "RPBE": 1.15, "ωB97M-V": 0.11}], "agreement": {"margin": 0.03, "all methods but RPBE": {"on_each_member's_sign": {"agree": 3, "disagree": 0}, "on_each_pair's_order": {"agree": 2, "disagree": 0, "too_close_to_tell": 1}}, "all methods": {"on_each_member's_sign": {"agree": 3, "disagree": 0}, "on_each_pair's_order": {"agree": 2, "disagree": 0, "too_close_to_tell": 1}}, "HSE06-D3(BJ) against r²SCAN+rVV10": {"on_each_member's_sign": {"agree": 3, "disagree": 0}, "on_each_pair's_order": {"agree": 2, "disagree": 0, "too_close_to_tell": 1}, "mean_difference": -0.0333, "mean_absolute_difference_as_percent_of_the_mean_size": 13.0, "mean_absolute_difference_in_changes_between_members_as_percent_of_their_mean_size": 17.2}, "rev-vdW-DF2 against r²SCAN+rVV10": {"on_each_member's_sign": {"agree": 3, "disagree": 0}, "on_each_pair's_order": {"agree": 3, "disagree": 0}, "mean_difference": 0.127, "mean_absolute_difference_as_percent_of_the_mean_size": 41.3, "mean_absolute_difference_in_changes_between_members_as_percent_of_their_mean_size": 8.6}, "ωB97M-V against r²SCAN+rVV10": {"on_each_member's_sign": {"agree": 3, "disagree": 0}, "on_each_pair's_order": {"agree": 2, "disagree": 0, "too_close_to_tell": 1}, "mean_difference": -0.01, "mean_absolute_difference_as_percent_of_the_mean_size": 5.4, "mean_absolute_difference_in_changes_between_members_as_percent_of_their_mean_size": 8.6}, "RPBE against r²SCAN+rVV10": {"on_each_member's_sign": {"agree": 3, "disagree": 0}, "on_each_pair's_order": {"agree": 3, "disagree": 0}, "mean_difference": 1.11, "mean_absolute_difference_as_percent_of_the_mean_size": 362.0, "mean_absolute_difference_in_changes_between_members_as_percent_of_their_mean_size": 27.6}}}, {"quantity": "the adsorption energy, in eV", "methods_and_checks": ["A model of a step in thermal atomic layer etching. Materials and reagents are varied systematically, so this pair needn't be a known or workable etch. A star marks what is bound to the surface. Each gas is the one written molecule, though some would condense or form dimers, as those of Al and Ga do strongly. Plane-wave PAW DFT on slabs in the DFT code, with no zero-point terms. A learned potential proposed the structures, r²SCAN+rVV10 converged them, and any other method is a single point on those. This sort missed our check against the temperatures at which chlorosilanes begin to exchange Cl for F on fluoride powders, which tests only an order. Over 14 cases, the path's highest point over the free reagent in r²SCAN+rVV10 put 16 of 22 like pairs (73%) in the measured order, where the mark was 75% and chance gives 50%. No other reagent or sort of surface was tested. Si(CH₃)₄, which doesn't react, lay above SiCl₄ on 5 of the 5 fluorides that have both values, where the mark was 5 of 6. No single step's measured barrier was found. RPBE has no dispersion term, so can put a state that dispersion binds, as it does a large adsorbed molecule, far too high. The methods' agreement is therefore also counted without it. A search with twice the effort and another seed led DFT to a highest saddle or a product over 0.1 eV lower in 8 of 28 repeated cases (by up to 1.19 eV), and to another sort of outcome in 3. On bare oxides alone, it found a lower one in 4 of 7. "], "members": [{"member": "Br", "note": "F* + SiBr₄ → Br* + SiFBr₃. It's on the prepared surface, which can rebuild to a lower form. Its own record lists a doubt.", "r²SCAN+rVV10": -0.41, "HSE06-D3(BJ)": -0.5, "rev-vdW-DF2": -0.26, "RPBE": 0.59, "ωB97M-V": -0.43}, {"member": "CH₃", "note": "F* + Si(CH₃)₄ → CH₃* + SiF(CH₃)₃. It's on the prepared surface, which can rebuild to a lower form. Its own record lists a doubt.", "r²SCAN+rVV10": -0.35, "HSE06-D3(BJ)": -0.35, "rev-vdW-DF2": -0.22, "RPBE": 0.4, "ωB97M-V": -0.36}, {"member": "Cl", "note": "F* + SiCl₄ → Cl* + SiFCl₃. It's on the prepared surface, which can rebuild to a lower form. Its own record lists a doubt.", "r²SCAN+rVV10": -0.39, "HSE06-D3(BJ)": -0.42, "rev-vdW-DF2": -0.24, "RPBE": 0.46, "ωB97M-V": -0.4}], "agreement": {"margin": 0.03, "all methods but RPBE": {"on_each_member's_sign": {"agree": 3, "disagree": 0}, "on_each_pair's_order": {"agree": 1, "disagree": 0, "too_close_to_tell": 2}}, "all methods": {"on_each_member's_sign": {"agree": 0, "disagree": 3}, "on_each_pair's_order": {"agree": 0, "disagree": 3}}, "HSE06-D3(BJ) against r²SCAN+rVV10": {"on_each_member's_sign": {"agree": 3, "disagree": 0}, "on_each_pair's_order": {"agree": 2, "disagree": 0, "too_close_to_tell": 1}, "mean_difference": -0.04, "mean_absolute_difference_as_percent_of_the_mean_size": 10.4, "mean_absolute_difference_in_changes_between_members_as_percent_of_their_mean_size": 150.0}, "rev-vdW-DF2 against r²SCAN+rVV10": {"on_each_member's_sign": {"agree": 3, "disagree": 0}, "on_each_pair's_order": {"agree": 1, "disagree": 0, "too_close_to_tell": 2}, "mean_difference": 0.143, "mean_absolute_difference_as_percent_of_the_mean_size": 37.4, "mean_absolute_difference_in_changes_between_members_as_percent_of_their_mean_size": 33.3}, "ωB97M-V against r²SCAN+rVV10": {"on_each_member's_sign": {"agree": 3, "disagree": 0}, "on_each_pair's_order": {"agree": 2, "disagree": 0, "too_close_to_tell": 1}, "mean_difference": -0.0133, "mean_absolute_difference_as_percent_of_the_mean_size": 3.5, "mean_absolute_difference_in_changes_between_members_as_percent_of_their_mean_size": 16.7}, "RPBE against r²SCAN+rVV10": {"on_each_member's_sign": {"agree": 0, "disagree": 3}, "on_each_pair's_order": {"agree": 0, "disagree": 2, "too_close_to_tell": 1}, "mean_difference": 0.867, "mean_absolute_difference_as_percent_of_the_mean_size": 226.1, "mean_absolute_difference_in_changes_between_members_as_percent_of_their_mean_size": 416.7}}}, {"quantity": "the reaction energy, in eV", "methods_and_checks": ["A model of a step in thermal atomic layer etching. Materials and reagents are varied systematically, so this pair needn't be a known or workable etch. A star marks what is bound to the surface. Each gas is the one written molecule, though some would condense or form dimers, as those of Al and Ga do strongly. Plane-wave PAW DFT on slabs in the DFT code, with no zero-point terms. A learned potential proposed the structures, r²SCAN+rVV10 converged them, and any other method is a single point on those. This sort missed our check against the temperatures at which chlorosilanes begin to exchange Cl for F on fluoride powders, which tests only an order. Over 14 cases, the path's highest point over the free reagent in r²SCAN+rVV10 put 16 of 22 like pairs (73%) in the measured order, where the mark was 75% and chance gives 50%. No other reagent or sort of surface was tested. Si(CH₃)₄, which doesn't react, lay above SiCl₄ on 5 of the 5 fluorides that have both values, where the mark was 5 of 6. No single step's measured barrier was found. RPBE has no dispersion term, so can put a state that dispersion binds, as it does a large adsorbed molecule, far too high. The methods' agreement is therefore also counted without it. A search with twice the effort and another seed led DFT to a highest saddle or a product over 0.1 eV lower in 8 of 28 repeated cases (by up to 1.19 eV), and to another sort of outcome in 3. On bare oxides alone, it found a lower one in 4 of 7. "], "members": [{"member": "Br", "note": "F* + SiBr₄ → Br* + SiFBr₃. It's on the prepared surface, which can rebuild to a lower form. Its own record lists a doubt.", "r²SCAN+rVV10": -0.35, "HSE06-D3(BJ)": -0.38, "rev-vdW-DF2": -0.28, "RPBE": -0.19, "ωB97M-V": -0.38}, {"member": "CH₃", "note": "F* + Si(CH₃)₄ → CH₃* + SiF(CH₃)₃. It's on the prepared surface, which can rebuild to a lower form. Its own record lists a doubt.", "r²SCAN+rVV10": 0.04, "HSE06-D3(BJ)": 0.01, "rev-vdW-DF2": 0.03, "RPBE": 0.09, "ωB97M-V": 0.0}, {"member": "Cl", "note": "F* + SiCl₄ → Cl* + SiFCl₃. It's on the prepared surface, which can rebuild to a lower form. Its own record lists a doubt.", "r²SCAN+rVV10": -0.34, "HSE06-D3(BJ)": -0.35, "rev-vdW-DF2": -0.27, "RPBE": -0.21, "ωB97M-V": -0.35}], "agreement": {"margin": 0.03, "all methods but RPBE": {"on_each_member's_sign": {"agree": 2, "disagree": 0, "too_close_to_tell": 1}, "on_each_pair's_order": {"agree": 2, "disagree": 0, "too_close_to_tell": 1}}, "all methods": {"on_each_member's_sign": {"agree": 2, "disagree": 0, "too_close_to_tell": 1}, "on_each_pair's_order": {"agree": 2, "disagree": 0, "too_close_to_tell": 1}}, "HSE06-D3(BJ) against r²SCAN+rVV10": {"on_each_member's_sign": {"agree": 2, "disagree": 0, "too_close_to_tell": 1}, "on_each_pair's_order": {"agree": 2, "disagree": 0, "too_close_to_tell": 1}, "mean_difference": -0.0233, "mean_absolute_difference_as_percent_of_the_mean_size": 9.6, "mean_absolute_difference_in_changes_between_members_as_percent_of_their_mean_size": 5.1}, "rev-vdW-DF2 against r²SCAN+rVV10": {"on_each_member's_sign": {"agree": 2, "disagree": 0, "too_close_to_tell": 1}, "on_each_pair's_order": {"agree": 2, "disagree": 0, "too_close_to_tell": 1}, "mean_difference": 0.0433, "mean_absolute_difference_as_percent_of_the_mean_size": 20.5, "mean_absolute_difference_in_changes_between_members_as_percent_of_their_mean_size": 20.5}, "ωB97M-V against r²SCAN+rVV10": {"on_each_member's_sign": {"agree": 2, "disagree": 0, "too_close_to_tell": 1}, "on_each_pair's_order": {"agree": 2, "disagree": 0, "too_close_to_tell": 1}, "mean_difference": -0.0267, "mean_absolute_difference_as_percent_of_the_mean_size": 11.0, "mean_absolute_difference_in_changes_between_members_as_percent_of_their_mean_size": 7.7}, "RPBE against r²SCAN+rVV10": {"on_each_member's_sign": {"agree": 3, "disagree": 0}, "on_each_pair's_order": {"agree": 2, "disagree": 0, "too_close_to_tell": 1}, "mean_difference": 0.113, "mean_absolute_difference_as_percent_of_the_mean_size": 46.6, "mean_absolute_difference_in_changes_between_members_as_percent_of_their_mean_size": 28.2}}}]}